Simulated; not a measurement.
{"formula": "C22H20Ag2F6N4O6S2", "space_group": "P-1", "property": "Bader charges", "method": {"name": "r²SCAN+rVV10, with Bader's analysis of the density", "program": "our DFT code", "known_error": "In our tests on over 100 crystals, our DFT code's and VASP's mean charges of an element differed by 0.01 e in the median, and by about 0.3 e at most, in perchlorates, where our DFT code's match a calculation with all the electrons."}, "notes": ["Sites are numbered by element in the order of the structure's list, and are given only where an element's atoms differ by 0.05 e or more.", "A Bader charge is not an oxidation state: in a salt it's usually smaller, and in an alloy it also counts how the atoms share the space.", "Our own script averages the atoms' charges, and gives any maximum of the density on a bond between two like atoms of a non-metal or metalloid to those atoms.", "The remaining notes are on the crystal's structure and ground state.", "r²SCAN+rVV10 puts Cu's and Ag's filled d levels too high, so such a compound's gap is typically 0.6 to 1.1 eV too narrow, and can close."], "values": {"mean_charges_e": {"Ag": 0.68, "C": 0.33, "O": -1.39, "N": -1.17, "H": 0.07, "S": 3.5, "F": -0.68}, "charges_of_unlike_sites_e": {"C1": 0.01, "C2": 0.95, "C3": -0.03, "C4": 1.79, "C5": 0.09, "C6": -0.01, "C7": 0.0, "C8": 0.31, "C9": 0.28, "C10": -0.02, "C11": 0.29, "N1": -1.31, "N2": -1.03, "H1": 0.09, "H2": 0.1, "H3": 0.03, "H4": 0.08, "H5": 0.06, "H6": 0.08, "H7": 0.07, "H8": 0.07, "H9": 0.09, "H10": 0.05}, "mean_basin_volumes_Å3": {"Ag": 21.2, "C": 8.9, "O": 16.9, "N": 14.7, "H": 5.9, "S": 4.9, "F": 14.8}}, "structure": {"cell": {"a": 7.692, "b": 8.94, "c": 10.012, "alpha": 76.92, "beta": 84.91, "gamma": 69.18}, "sites": [["Ag", "2i", 0.1168, 0.1476, 0.3836], ["C", "2i", 0.1497, 0.3203, 0.9664], ["C", "2i", 0.1974, 0.5479, 0.8039], ["C", "2i", 0.2154, 0.181, 0.0679], ["C", "2i", 0.2299, 0.5679, 0.3554], ["C", "2i", 0.2691, 0.4053, 0.9078], ["C", "2i", 0.3985, 0.1253, 0.1136], ["C", "2i", 0.4543, 0.3485, 0.95], ["C", "2i", 0.4576, 0.8903, 0.6124], ["C", "2i", 0.4645, 0.9758, 0.2261], ["C", "2i", 0.4826, 0.7911, 0.9477], ["C", "2i", 0.4839, 0.8594, 0.4688], ["O", "2i", 0.0804, 0.8642, 0.4021], ["O", "2i", 0.1131, 0.2523, 0.691], ["O", "2i", 0.1255, 0.8313, 0.1637], ["N", "2i", 0.1295, 0.665, 0.722], ["N", "2i", 0.4277, 0.0154, 0.3654], ["H", "2i", 0.009, 0.3615, 0.9298], ["H", "2i", 0.126, 0.1108, 0.1092], ["H", "2i", 0.3103, 0.9585, 0.6309], ["H", "2i", 0.3378, 0.8375, 0.9175], ["H", "2i", 0.3701, 0.2106, 0.5493], ["H", "2i", 0.3864, 0.0888, 0.7851], ["H", "2i", 0.3898, 0.8939, 0.2213], ["H", "2i", 0.3981, 0.7898, 0.4558], ["H", "2i", 0.4525, 0.5883, 0.0978], ["H", "2i", 0.5028, 0.2263, 0.3142], ["S", "2i", 0.0612, 0.7765, 0.2998], ["F", "2i", 0.1882, 0.4979, 0.4797], ["F", "2i", 0.2267, 0.4753, 0.2668], ["F", "2i", 0.4049, 0.5665, 0.357]], "relaxed_in": "r²SCAN+rVV10", "starting_structure": "a measured one from the Crystallography Open Database"}, "ground_state": {"method": "r²SCAN+rVV10", "program": "our DFT code", "energy_above_hull_meV_per_atom": 322, "magnetic_order": "none"}, "notes_on_the_results": {"notes": ["The remaining notes are on the crystal's structure and ground state.", "Its volume ends 5% smaller than in the measured structure from which it began. The calculation leaves out thermal and zero-point expansion."]}, "run_times": {"this_property": ["Our DFT code, r²SCAN+rVV10 single point with Bader charges (62 atoms, 75 k-points): 54 s on 16 vCPUs (AMD EPYC)."]}}